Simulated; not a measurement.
{"formula": "RbSb", "space_group": "P2_12_12_1", "property": "the gap in a hybrid whose share of exact exchange follows the crystal's screening", "method": {"name": "a dielectric-dependent hybrid, starting from the crystal as relaxed in r²SCAN+rVV10", "program": "dft", "run_in": "DD-r²SCANH with spin–orbit coupling", "in_general": "DD-r²SCANH is r²SCAN with a share 1/ε∞ of exact exchange at every range. Elements beyond Ni bring spin–orbit coupling, except beside some lanthanides. Zero-point motion, narrowing wide gaps by up to 1 eV, is omitted. Allowing for both, over 39 solids (Riemelmoser et al., 2026, Nat. Commun. 17, 8323) its mean error was 0.1 eV for gaps under 4.5 eV and 0.4 above. HSE06 rivals it only below 2 eV. The DFT code gives the permittivity and the levels, and our own scripts find the band edges among them.", "caveats": ["This hybrid has no fitted number, but its authors chose r²SCAN as its base by agreement with measured band gaps, and this crystal may have been among those compared."]}, "caution": "Some of these results are doubtful; see the notes after them.", "values": {"band_gap_by_DD-r²SCANH_in_eV": 1.4, "excess_of_the_least_direct_gap_over_the_band_gap_by_DD-r²SCANH_in_eV": 0, "electronic_permittivity_by_r²SCAN": 6.96}, "structure": {"cell": {"a": 7.188, "b": 7.288, "c": 12.781}, "sites": [["Rb", "4a", 0.0909, 0.101, 0.4177], ["Rb", "4a", 0.1756, 0.3388, 0.7844], ["Sb", "4a", 0.0891, 0.554, 0.533], ["Sb", "4a", 0.177, 0.1694, 0.1214]], "relaxed_in": "r²SCAN+rVV10", "starting_structure": "a measured one from the Crystallography Open Database"}, "notes_on_the_results": {"notes": ["The DFT code calculated the crystal as relaxed in r²SCAN+rVV10, with no atom moved, in the dielectric-dependent hybrid DD-r²SCANH, which here is r²SCAN with 14.4% exact exchange at every range.", "That share is the inverse of the electronic permittivity, which by perturbation theory in r²SCAN is 6.96, the mean of the principal values 5.61, 5.62 and 9.65. One share is a rough description of screening that differs so much by direction.", "Band gap in DD-r²SCANH, with spin–orbit coupling: 1.40 eV, direct, at a point near k = (0, 0.04, 0). Without the coupling the band gap is 1.45 eV. The change that the coupling makes was found on a coarser k-mesh. Here k is in the reciprocal axes of the conventional cell."]}, "run_times": {"this_calculation": ["r²SCAN DFPT permittivity and Born charges with their ground state (16 atoms, 36 k-points, 144-point k-mesh for the density and further k-points of its own for the field's response): 2.5 min on 16 vCPUs (AMD EPYC).", "r²SCAN-based global hybrid single point (16 atoms, 24 k-points): 77 s on 32 vCPUs (AMD EPYC).", "r²SCAN-based global hybrid single point (16 atoms, 8 k-points): 59 s on 16 vCPUs (AMD EPYC).", "r²SCAN-based global hybrid single point with band energies (16 atoms, 24 k-points, bands at 2 k-points): 95 s on 32 vCPUs (AMD EPYC).", "r²SCAN-based global hybrid single point with band energies (16 atoms, 8 k-points, bands at 2 k-points): 90 s on 16 vCPUs (AMD EPYC).", "r²SCAN+SOC single point with band energies (16 atoms, 18 k-points, with a search for the band edges over many further k-points): 38 s on 16 vCPUs (AMD EPYC).", "r²SCAN-based global hybrid+SOC single point with band energies (16 atoms, 8 k-points, bands at 2 k-points): 12 min on 32 vCPUs (AMD EPYC).", "Together these used 9.2 vCPU-hours."]}}